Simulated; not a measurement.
{"formula": "AlBr3", "space_group": "P2_1/c", "property": "formation and cohesive energy", "units": {"formation energy": "eV per atom", "cohesive energy": "eV per atom"}, "notes": ["The measured volume is a single paper's, mostly at room temperature, and other papers' can differ from it by 1 or 2%.", "These energies are for 0 K, without zero-point motion, and without spin–orbit coupling unless their method names it.", "The starting structure is a measured one from the Crystallography Open Database, with 16 atoms in the primitive cell.", "A method without structure_from relaxed the crystal itself. Its time sums all of its runs on this crystal, with any search of magnetic orders. A method with structure_from starts from that ground state, whose runs its time leaves out, and so does one with relaxed_again_from, which then relaxes the crystal by its own method. Runs on elements and free atoms, which many crystals share, are mostly left out too. Machines differ, so like runs' times can differ severalfold. K-points are counted before symmetry."], "caution": "Some of these results are doubtful; see the notes after them.", "calculated": {"learned potentials": [{"method": "MACE-MPA-0 (a learned potential that was trained on PBE), at its own relaxed structure and not DFT's", "program": "UPET 0.3.1; MACE 0.3.16; ASE 3.30", "values": {"formation energy": -1.119}, "vCPU_hours": 0.27, "longest_run": "The learned potentials MACE-MPA-0, PET-MAD, PET-OMat and PET-OMATPES, relaxation in each (16 atoms): 45 s on 4 vCPUs (Intel Xeon)", "time_is_shared_with": ["PET-MAD", "PET-OMATPES", "PET-OMat"]}, {"method": "PET-MAD (a learned potential that was trained on r²SCAN), at its own relaxed structure and not DFT's", "program": "UPET 0.3.1; MACE 0.3.16; ASE 3.30", "values": {"formation energy": -1.252}, "vCPU_hours": 0.27, "longest_run": "The learned potentials MACE-MPA-0, PET-MAD, PET-OMat and PET-OMATPES, relaxation in each (16 atoms): 45 s on 4 vCPUs (Intel Xeon)", "time_is_shared_with": ["PET-OMATPES", "PET-OMat", "MACE-MPA-0"]}, {"method": "PET-OMat (a learned potential that was trained on PBE), at its own relaxed structure and not DFT's", "program": "UPET 0.3.1; MACE 0.3.16; ASE 3.30", "values": {"formation energy": -1.127}, "vCPU_hours": 0.27, "longest_run": "The learned potentials MACE-MPA-0, PET-MAD, PET-OMat and PET-OMATPES, relaxation in each (16 atoms): 45 s on 4 vCPUs (Intel Xeon)", "time_is_shared_with": ["PET-MAD", "PET-OMATPES", "MACE-MPA-0"]}, {"method": "PET-OMATPES (a learned potential that was trained on r²SCAN), at its own relaxed structure and not DFT's", "program": "UPET 0.3.1; MACE 0.3.16; ASE 3.30", "values": {"formation energy": -1.26}, "vCPU_hours": 0.27, "longest_run": "The learned potentials MACE-MPA-0, PET-MAD, PET-OMat and PET-OMATPES, relaxation in each (16 atoms): 45 s on 4 vCPUs (Intel Xeon)", "time_is_shared_with": ["PET-MAD", "PET-OMat", "MACE-MPA-0"]}], "the local density approximation": [{"method": "LDA", "program": "our DFT code", "notes": ["Its PAW files were made for PBE, and in tests two programs' LDA formation energies typically differed by 0.01 eV per atom, and by 0.02 in oxides."], "values": {"formation energy": -1.037}, "volume_above_measured_percent": -14.5, "vCPU_hours": 0.094, "longest_run": "Our DFT code, LDA relaxation (16 atoms, 18 k-points, 9 steps): 16 s on 4 vCPUs (Intel Xeon)"}], "GGAs": [{"method": "AM05", "program": "VASP 6.6.1", "caution": "Some of these results are doubtful; see the notes after them.", "values": {"formation energy": -1.086}, "volume_above_measured_percent": 228.8}, {"method": "BLYP", "program": "our DFT code", "caution": "Some of these results are doubtful; see the notes after them.", "values": {"formation energy": -1.282}, "volume_above_measured_percent": 346.0, "vCPU_hours": 0.33, "longest_run": "Our DFT code, BLYP relaxation (16 atoms, 18 k-points, 25 steps): 1.9 min on 4 vCPUs (AMD EPYC)"}, {"method": "PBE", "program": "VASP 6.6.1", "caution": "Some of these results are doubtful; see the notes after them.", "values": {"formation energy": -1.12}, "volume_above_measured_percent": 38.5}, {"method": "PBE", "program": "our DFT code", "caution": "Some of these results are doubtful; see the notes after them.", "values": {"formation energy": -1.12}, "volume_above_measured_percent": 38.8, "vCPU_hours": 0.14, "longest_run": "Our DFT code, PBE relaxation (16 atoms, 18 k-points, 16 steps): 30 s on 4 vCPUs (AMD EPYC)"}, {"method": "PBEsol", "program": "our DFT code", "caution": "Some of these results are doubtful; see the notes after them.", "values": {"formation energy": -1.058}, "volume_above_measured_percent": 15.1, "vCPU_hours": 0.15, "longest_run": "Our DFT code, PBEsol relaxation (16 atoms, 18 k-points, 16 steps): 36 s on 4 vCPUs (Intel Xeon)"}, {"method": "PBEsol", "program": "VASP 6.6.1", "caution": "Some of these results are doubtful; see the notes after them.", "values": {"formation energy": -1.06}, "volume_above_measured_percent": 15.0}, {"method": "revPBE", "program": "our DFT code", "caution": "Some of these results are doubtful; see the notes after them.", "values": {"formation energy": -1.166}, "volume_above_measured_percent": 98.9, "vCPU_hours": 0.2, "longest_run": "Our DFT code, revPBE relaxation (16 atoms, 18 k-points, 23 steps): 59 s on 4 vCPUs (AMD EPYC)"}, {"method": "RPBE", "program": "our DFT code", "caution": "Some of these results are doubtful; see the notes after them.", "values": {"formation energy": -1.165}, "volume_above_measured_percent": 66.4, "vCPU_hours": 0.17, "longest_run": "Our DFT code, RPBE relaxation (16 atoms, 18 k-points, 17 steps): 57 s on 4 vCPUs (Intel Xeon)"}], "GGAs with dispersion forces": [{"method": "BEEF-vdW", "program": "VASP 6.6.1", "values": {"formation energy": -1.138}, "volume_above_measured_percent": 12.6}, {"method": "optB86b-vdW", "program": "VASP 6.6.1", "values": {"formation energy": -1.084}, "volume_above_measured_percent": -5.8}, {"method": "optB88-vdW", "program": "VASP 6.6.1", "values": {"formation energy": -1.132}, "volume_above_measured_percent": -5.3}, {"method": "PBE+D3", "program": "our DFT code", "values": {"formation energy": -1.053}, "volume_above_measured_percent": -3.9, "vCPU_hours": 0.078, "longest_run": "Our DFT code, PBE+D3 single point (16 atoms, 18 k-points, spin-polarised): 14 s on 4 vCPUs (Intel Xeon)"}, {"method": "rev-vdW-DF2", "program": "VASP 6.6.1", "values": {"formation energy": -1.088}, "volume_above_measured_percent": -5.1}, {"method": "revPBE+D3", "program": "our DFT code", "values": {"formation energy": -1.037}, "volume_above_measured_percent": -6.7, "vCPU_hours": 0.084, "longest_run": "Our DFT code, revPBE+D3 relaxation (16 atoms, 18 k-points, 8 steps): 12 s on 4 vCPUs (AMD EPYC)"}, {"method": "rVV10", "program": "VASP 6.6.1", "values": {"formation energy": -1.06}, "volume_above_measured_percent": -6.2}, {"method": "vdW-DF-cx", "program": "VASP 6.6.1", "values": {"formation energy": -1.069}, "volume_above_measured_percent": -2.6}, {"method": "vdW-DF2", "program": "VASP 6.6.1", "values": {"formation energy": -1.186}, "volume_above_measured_percent": 3.3}, {"method": "vdW-DF3-opt2", "program": "VASP 6.6.1", "values": {"formation energy": -1.076}, "volume_above_measured_percent": -7.8}, {"method": "BEEF-vdW, with its ensemble's spread", "program": "VASP 6.6.1", "relaxed_again_from": "r²SCAN+rVV10", "uncertainty_of_the_calculation": {"formation energy": 0.12}, "values": {"formation energy": -1.138}}], "meta-GGAs": [{"method": "LAK", "program": "VASP 6.6.1", "values": {"formation energy": -1.209}, "volume_above_measured_percent": -3.6}, {"method": "MS2", "program": "VASP 6.6.1", "caution": "Some of these results are doubtful; see the notes after them.", "values": {"formation energy": -1.157}, "volume_above_measured_percent": 21.6}, {"method": "OFR2", "program": "VASP 6.6.1", "notes": ["In our tests this functional took one or more elements, which it isn't run on, to energies that seem too low by over 0.1 eV per atom. A compound could do the same."], "values": {"formation energy": -1.11}, "volume_above_measured_percent": -5.1}, {"method": "revTPSS", "program": "VASP 6.6.1", "notes": ["In our tests this functional took one or more elements, which it isn't run on, to energies that seem too low by over 0.1 eV per atom. A compound could do the same."], "caution": "Some of these results are doubtful; see the notes after them.", "values": {"formation energy": -1.149}, "volume_above_measured_percent": 54.7}, {"method": "r²SCAN", "program": "our DFT code", "values": {"formation energy": -1.253, "cohesive energy": 3.15}, "volume_above_measured_percent": 4.0, "vCPU_hours": 0.12, "longest_run": "Our DFT code, r²SCAN single point (16 atoms, 18 k-points, spin-polarised): 16 s on 4 vCPUs (Intel Xeon)"}, {"method": "r²SCAN", "program": "VASP 6.6.1", "values": {"formation energy": -1.258, "cohesive energy": 3.15}, "volume_above_measured_percent": 3.7}, {"method": "r²SCAN", "program": "ABINIT 10.8.3", "values": {"formation energy": -1.256}, "volume_above_measured_percent": 3.8}, {"method": "r²SCAN+D3", "program": "our DFT code", "values": {"formation energy": -1.225}, "volume_above_measured_percent": -4.2, "vCPU_hours": 0.11, "longest_run": "Our DFT code, r²SCAN+D3 single point (16 atoms, 18 k-points, spin-polarised): 17 s on 4 vCPUs (Intel Xeon)"}, {"method": "r²SCAN+D4", "program": "our DFT code", "values": {"formation energy": -1.232}, "volume_above_measured_percent": -2.8, "vCPU_hours": 0.12, "longest_run": "Our DFT code, r²SCAN+D4 single point (16 atoms, 18 k-points, spin-polarised): 18 s on 4 vCPUs (Intel Xeon)"}, {"method": "r²SCAN+rVV10", "program": "our DFT code", "values": {"formation energy": -1.22, "cohesive energy": 3.27}, "volume_above_measured_percent": -6.2, "vCPU_hours": 0.12, "longest_run": "Our DFT code, r²SCAN+rVV10 single point with band energies (16 atoms, 18 k-points, bands at 5 k-points): 11 s on 4 vCPUs (Intel Xeon)"}, {"method": "r²SCAN-L", "program": "VASP 6.6.1", "notes": ["In our tests this functional took one or more elements, which it isn't run on, to energies that seem too low by over 0.1 eV per atom. A compound could do the same."], "values": {"formation energy": -1.193}, "volume_above_measured_percent": 0.4}, {"method": "SCAN", "program": "VASP 6.6.1", "values": {"formation energy": -1.23}, "volume_above_measured_percent": 0.3}], "hybrid functionals": [{"method": "B3LYP", "program": "our DFT code", "caution": "Some of these results are doubtful; see the notes after them.", "values": {"formation energy": -1.382}, "volume_above_measured_percent": 249.3, "vCPU_hours": 2.0, "longest_run": "Our DFT code, B3LYP relaxation (16 atoms, 8 k-points, 20 steps): 5.0 min on 16 vCPUs (Intel Xeon)"}, {"method": "HSE06", "program": "our DFT code", "caution": "Some of these results are doubtful; see the notes after them.", "values": {"formation energy": -1.254}, "volume_above_measured_percent": 35.1, "vCPU_hours": 0.64, "longest_run": "Our DFT code, HSE06 relaxation (16 atoms, 8 k-points, 15 steps): 87 s on 16 vCPUs (Intel Xeon)"}, {"method": "HSE06+D3", "program": "our DFT code", "values": {"formation energy": -1.18}, "volume_above_measured_percent": -7.6, "vCPU_hours": 0.3, "longest_run": "Our DFT code, HSE06+D3 relaxation (16 atoms, 8 k-points, 5 steps): 26 s on 16 vCPUs (AMD EPYC)"}, {"method": "HSEsol", "program": "our DFT code", "caution": "Some of these results are doubtful; see the notes after them.", "values": {"formation energy": -1.223}, "volume_above_measured_percent": 17.3, "vCPU_hours": 7.7, "longest_run": "Our DFT code, HSEsol relaxation (16 atoms, 8 k-points, 36 steps): 26 min on 16 vCPUs (Intel Xeon)"}, {"method": "PBE0", "program": "our DFT code", "caution": "Some of these results are doubtful; see the notes after them.", "values": {"formation energy": -1.262}, "volume_above_measured_percent": 35.5, "vCPU_hours": 0.7, "longest_run": "Our DFT code, PBE0 relaxation (16 atoms, 8 k-points, 15 steps): 88 s on 16 vCPUs (AMD EPYC)"}, {"method": "r²SCAN0", "program": "our DFT code", "values": {"formation energy": -1.334}, "volume_above_measured_percent": 3.8, "vCPU_hours": 0.32, "longest_run": "Our DFT code, r²SCAN0 relaxation (16 atoms, 8 k-points, 4 steps): 28 s on 16 vCPUs (AMD EPYC)"}, {"method": "r²SCANh", "program": "our DFT code", "values": {"formation energy": -1.29}, "volume_above_measured_percent": 3.9, "vCPU_hours": 0.31, "longest_run": "Our DFT code, r²SCANh relaxation (16 atoms, 8 k-points, 4 steps): 28 s on 16 vCPUs (Intel Xeon)"}], "the RPA": [{"method": "RPA", "program": "VASP 6.6.1", "structure_from": "r²SCAN+rVV10", "uncertainty_of_the_calculation": {"formation energy": 0.03, "cohesive energy": 0.05}, "notes": ["The RPA's orbitals, r²SCAN's and not PBEsol's, were chosen here partly because they matched measured energies and volumes slightly better, in tests that may have included this crystal."], "values": {"formation energy": -1.32, "cohesive energy": 3.0}}], "quantum Monte Carlo and coupled clusters": [{"method": "diffusion Monte Carlo", "program": "QMCPACK 4.4.0; Quantum ESPRESSO 7.5", "structure_from": "r²SCAN+rVV10", "uncertainty_of_the_calculation": {"cohesive energy": 0.07}, "notes": ["Spin–orbit coupling, which is left out, lowers the free atoms by about 0.11 eV per atom, by measured or calculated levels, so the cohesive energy of AlBr₃ is too high by up to about that much, here and in a functional alike."], "values": {"cohesive energy": 3.21}}]}, "without_a_value": [{"methods": ["AFQMC on cohesion"], "why": "Our set-up doesn't run it: The RPA that corrects AFQMC could outlast the 20 hours that a run is given here. That limit goes by the cell's volume and electrons, the number of its symmetry operations, and an estimate of its k-mesh, which changes in steps, so that a slightly larger cell can be within it."}], "notes_on_the_results": {"notes_on_several_methods": [{"methods": ["AM05", "BLYP", "PBE", "PBEsol", "revPBE", "RPBE", "MS2", "revTPSS", "B3LYP", "HSE06", "HSEsol", "PBE0"], "note": "Its relaxation moved far from the starting structure, so its bonding may differ from the real crystal's."}, {"methods": ["AM05", "BLYP", "PBE", "revPBE", "RPBE", "MS2", "revTPSS", "B3LYP", "HSE06", "PBE0"], "note": "Its layers, chains or molecules are all but unbound in this functional, so its volume probably depends on where the relaxation stopped."}]}}